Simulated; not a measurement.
{"formula": "AgHg2AsO4", "space_group": "Pbam", "property": "refractive index and optical absorption", "method": {"name": "r²SCAN by independent particles, moved to HSE06's gap, without excitons, local fields, phonons or spin–orbit coupling", "program": "dft", "known_error": "In our tests on 54 crystals with direct gaps over 1.2 eV, it missed the refractive index measured below the gap by 3% on average, while Abbe numbers were about a quarter too high, and absorption near the edge was often only half the measured."}, "notes": ["Local fields, which are strong in a molecule or a molecular ion, would lower the index most along its bonds, and can halve the birefringence. If p, d or f levels of Hg form a band edge, spin–orbit coupling mixes them, which can brighten a weak or forbidden transition, though not one that parity forbids, and can shrink the spread between polarisations.", "The onsets share the error of HSE06's gap. In our tests on 80 compounds of Cu or Ag, HSE06 missed the measured gap by 0.35 eV on average, and was usually too narrow.", "Coordinates of k are in the reciprocal axes of the conventional cell.", "The remaining notes are on the crystal's structure and ground state.", "r²SCAN puts Cu's and Ag's filled d levels too high, so such a compound's gap is typically 0.8 to 1.5 eV too narrow, and can close."], "caution": "Some of these results are doubtful; see the notes after them.", "structure": {"cell": {"a": 8.778, "b": 9.621, "c": 6.3}, "sites": [["Ag", "4g", 0.0296, 0.1445, 0], ["Hg", "8i", 0.2414, 0.969, 0.2099], ["As", "4h", 0.0366, 0.7124, 0.5], ["O", "4h", 0.119, 0.8718, 0.5], ["O", "4h", 0.1722, 0.5847, 0.5], ["O", "8i", 0.0617, 0.3029, 0.2706]], "relaxed_in": "r²SCAN", "starting_structure": "a measured one from the Crystallography Open Database"}, "values": {"refractive_index_at_long_wavelengths": 2.23, "electronic_permittivity": 4.99, "refractive_index_at_589_nm": 2.4, "refractive_index_at_589_nm_by_polarisation": {"along a": 2.33, "along b": 2.25, "along c": 2.59}, "birefringence_at_long_wavelengths": 0.244, "birefringence_at_589_nm": 0.347, "abbe_number": null, "onset_of_direct_absorption_at_1_per_μm_eV": 2.67, "onset_above_band_gap_eV": 0.8, "onset_of_direct_absorption_at_10_per_μm_eV": 3.46, "direct_absorption_at_589_nm_per_μm": 0.18, "efficiency_of_an_ideal_solar_cell_0.5_μm_thick_by_direct_absorption_percent": 10.0}, "ground_state": {"method": "r²SCAN", "program": "dft", "energy_above_hull_meV_per_atom": 0, "magnetic_order": "none"}, "notes_on_the_results": {"notes": ["Every transition is moved up by 0.67 eV, which makes the least direct gap 1.87 eV, as in HSE06. That is also its band gap.", "The transition across r²SCAN's least direct gap, at the zone-boundary point k = (0, 0, 0.5), is forbidden or nearly so: its Kane energy 2|p|²/m is under 0.01 eV. The first transition at that point whose mean Kane energy is 1 eV or more lies 0.81 eV higher.", "Direct absorption that is under 1 per μm, but can still matter in a thick piece, begins at the least direct gap of 1.87 eV.", "Some polarisation reaches 1 per μm at 2.49 eV, and at 2.99 eV all of them do, a spread of 0.50 eV. By axis, it is first reached at 2.90 eV along a, 2.99 eV along b and 2.49 eV along c.", "Up to 9 eV, the mean ε₂, smoothed by 0.1 eV, has a peak of 6.6 at 4.6 eV.", "Light of 589 nm lies above the direct gap, so the index there is the real part of a complex one, which we haven't tested and which can change fast with the wavelength. The mean index rises by 0.1550 from 656 to 486 nm, for an Abbe number of 9.0, which doesn't count, since the crystal absorbs at or near those wavelengths.", "Sunlight (AM1.5G) offers 17.9 mA/cm² above the band gap of 1.87 eV, of which a film 500 nm thick on a mirror, with no reflection at its front, absorbs 7.1. With only the radiative loss of a perfect absorber with that gap, a film's efficiency would be 10.0%."]}, "run_times": {"this_property": ["HSE06 single point with band energies (32 atoms, 45 k-points, bands at 6 k-points): 39 s on 32 vCPUs (AMD EPYC).", "r²SCAN single point with independent-particle optics (32 atoms, 54 k-points, 304 bands, k·p interpolation between the k-points): 55 s on 16 vCPUs (AMD EPYC).", "r²SCAN single point with independent-particle optics (32 atoms, 54 k-points, 1 k-point for the optics, 43 empty bands): 33 s on 16 vCPUs (AMD EPYC).", "Together these used 44 vCPU-minutes."]}}